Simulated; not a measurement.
{"formula": "YRh3Si2", "space_group": "Imma", "property": "shifts of the vibrations at Γ with pressure", "method": {"name": "harmonic modes at Γ, from force constants by perturbation theory in r²SCAN, in cells with 2% less and more volume, with the shape and atoms relaxed", "program": "The DFT code, with our own scripts for the modes and their slopes", "known_error": "In our only test on a metal, Sb, the slope was nearly twice the measured one, while in 14 insulators without moments, half of 62 measured slopes, all under 10 cm⁻¹ per GPa, were met within 0.4."}, "notes": ["A Grüneisen parameter is −d ln ν/d ln V, and a slope is that times the frequency over the bulk modulus, both at zero pressure and 0 K.", "Under 50 cm⁻¹ neither a Grüneisen parameter nor a slope counts as a value, since a small error in the forces can change them much.", "In our tests, two codes' Grüneisen parameters differed by up to 0.15 for lines above 170 cm⁻¹, and mostly by up to 0.4 for those from 90 to 150, and none under 90 was compared. For a line near 90 cm⁻¹ that pressure softens fast, they were −5.9 and −4.4.", "In our tests on 20 non-magnetic metals in r²SCAN, 1.5 times the k-points along each axis changed the highest line's Grüneisen parameter by 3% or less in 18, and by 10 and 14% in the other two.", "The k-points can move a metal's low modes far: in our tests a denser mesh raised one by half in one metal, and made a large imaginary one real in another."], "caution": "Some of these results are doubtful; see the notes after them.", "values": {"highest_mode_slope_cm-1_per_GPa": 4.0, "highest_mode_gruneisen_parameter": 1.69, "least_gruneisen_parameter_of_modes_from_50_cm-1": 0.3, "modes": [{"frequency_cm-1": 35, "symmetry": "B1u", "allowed_in": "infrared", "gruneisen_parameter": null, "slope_cm-1_per_GPa": null, "kinetic_energy_and_motion": "Rh 74%, Si 21%"}, {"frequency_cm-1": 83, "symmetry": "B3u", "allowed_in": "infrared", "gruneisen_parameter": 1.9, "slope_cm-1_per_GPa": 0.9, "kinetic_energy_and_motion": "Y 77%, Rh 19%"}, {"frequency_cm-1": 95, "symmetry": "B1u", "allowed_in": "infrared", "gruneisen_parameter": 0.3, "slope_cm-1_per_GPa": 0.2, "kinetic_energy_and_motion": "Rh 95%"}, {"frequency_cm-1": 101, "symmetry": "B3u", "allowed_in": "infrared", "gruneisen_parameter": 3.8, "slope_cm-1_per_GPa": 2.1, "kinetic_energy_and_motion": "Rh 98%"}, {"frequency_cm-1": 103, "symmetry": "B1g", "allowed_in": "Raman", "gruneisen_parameter": 0.9, "slope_cm-1_per_GPa": 0.5, "kinetic_energy_and_motion": "Rh 100%"}, {"frequency_cm-1": 108, "symmetry": "Ag", "allowed_in": "Raman", "gruneisen_parameter": 2.9, "slope_cm-1_per_GPa": 1.7, "kinetic_energy_and_motion": "Y 94%"}, {"frequency_cm-1": 125, "symmetry": "B1u", "allowed_in": "infrared", "gruneisen_parameter": 2.9, "slope_cm-1_per_GPa": 1.9, "kinetic_energy_and_motion": "Y 69%, Rh 31%"}, {"frequency_cm-1": 127, "symmetry": "B3g", "allowed_in": "Raman", "gruneisen_parameter": 2.8, "slope_cm-1_per_GPa": 1.9, "kinetic_energy_and_motion": "Y 99%"}, {"frequency_cm-1": 129, "symmetry": "B2u", "allowed_in": "infrared", "gruneisen_parameter": 3.0, "slope_cm-1_per_GPa": 2.1, "kinetic_energy_and_motion": "Y 72%, Rh 27%"}, {"frequency_cm-1": 141, "symmetry": "Au", "allowed_in": "neither Raman nor infrared", "gruneisen_parameter": 2.5, "slope_cm-1_per_GPa": 1.9, "kinetic_energy_and_motion": "Rh 99%"}, {"frequency_cm-1": 143, "symmetry": "B3u", "allowed_in": "infrared", "gruneisen_parameter": 1.9, "slope_cm-1_per_GPa": 1.4, "kinetic_energy_and_motion": "Rh 99%"}, {"frequency_cm-1": 148, "symmetry": "B2g", "allowed_in": "Raman", "gruneisen_parameter": 2.1, "slope_cm-1_per_GPa": 1.7, "kinetic_energy_and_motion": "Rh 85%"}, {"frequency_cm-1": 158, "symmetry": "B2g", "allowed_in": "Raman", "gruneisen_parameter": 0.8, "slope_cm-1_per_GPa": 0.6, "kinetic_energy_and_motion": "Y 86%"}, {"frequency_cm-1": 171, "symmetry": "Ag", "allowed_in": "Raman", "gruneisen_parameter": 1.57, "slope_cm-1_per_GPa": 1.4, "kinetic_energy_and_motion": "Rh 89%"}, {"frequency_cm-1": 181, "symmetry": "B3g", "allowed_in": "Raman", "gruneisen_parameter": 1.56, "slope_cm-1_per_GPa": 1.5, "kinetic_energy_and_motion": "Rh 90%"}, {"frequency_cm-1": 209, "symmetry": "B1u", "allowed_in": "infrared", "gruneisen_parameter": 1.5, "slope_cm-1_per_GPa": 1.7, "kinetic_energy_and_motion": "Rh 80%, Si 18%"}, {"frequency_cm-1": 215, "symmetry": "B2u", "allowed_in": "infrared", "gruneisen_parameter": 1.12, "slope_cm-1_per_GPa": 1.3, "kinetic_energy_and_motion": "Rh 63%, Si 32%"}, {"frequency_cm-1": 217, "symmetry": "Au", "allowed_in": "neither Raman nor infrared", "gruneisen_parameter": 2.14, "slope_cm-1_per_GPa": 2.5, "kinetic_energy_and_motion": "Rh 97%"}, {"frequency_cm-1": 218, "symmetry": "B1g", "allowed_in": "Raman", "gruneisen_parameter": 2.0, "slope_cm-1_per_GPa": 2.3, "kinetic_energy_and_motion": "Rh 100%"}, {"frequency_cm-1": 246, "symmetry": "B2g", "allowed_in": "Raman", "gruneisen_parameter": 1.67, "slope_cm-1_per_GPa": 2.2, "kinetic_energy_and_motion": "Rh 88%"}, {"frequency_cm-1": 247, "symmetry": "B2u", "allowed_in": "infrared", "gruneisen_parameter": 1.86, "slope_cm-1_per_GPa": 2.5, "kinetic_energy_and_motion": "Si 57%, Rh 42%"}, {"frequency_cm-1": 270, "symmetry": "B1u", "allowed_in": "infrared", "gruneisen_parameter": 2.16, "slope_cm-1_per_GPa": 3.1, "kinetic_energy_and_motion": "Si 68%, Rh 32%; stretches Rh–Si"}, {"frequency_cm-1": 283, "symmetry": "B2u", "allowed_in": "infrared", "gruneisen_parameter": 2.23, "slope_cm-1_per_GPa": 3.4, "kinetic_energy_and_motion": "Rh 70%, Si 28%"}, {"frequency_cm-1": 310, "symmetry": "B3g", "allowed_in": "Raman", "gruneisen_parameter": 1.83, "slope_cm-1_per_GPa": 3.0, "kinetic_energy_and_motion": "Si 89%; stretches Rh–Si"}, {"frequency_cm-1": 340, "symmetry": "B1u", "allowed_in": "infrared", "gruneisen_parameter": 1.76, "slope_cm-1_per_GPa": 3.2, "kinetic_energy_and_motion": "Si 79%, Rh 20%; stretches Rh–Si"}, {"frequency_cm-1": 342, "symmetry": "Ag", "allowed_in": "Raman", "gruneisen_parameter": 1.51, "slope_cm-1_per_GPa": 2.8, "kinetic_energy_and_motion": "Si 99%; stretches Rh–Si"}, {"frequency_cm-1": 343, "symmetry": "B2u", "allowed_in": "infrared", "gruneisen_parameter": 1.7, "slope_cm-1_per_GPa": 3.1, "kinetic_energy_and_motion": "Si 69%, Rh 30%; stretches Rh–Si"}, {"frequency_cm-1": 364, "symmetry": "Ag", "allowed_in": "Raman", "gruneisen_parameter": 1.8, "slope_cm-1_per_GPa": 3.5, "kinetic_energy_and_motion": "Si 91%; stretches Rh–Si"}, {"frequency_cm-1": 397, "symmetry": "B3u", "allowed_in": "infrared", "gruneisen_parameter": 2.15, "slope_cm-1_per_GPa": 4.6, "kinetic_energy_and_motion": "Si 83%, Rh 17%; stretches Rh–Si"}, {"frequency_cm-1": 402, "symmetry": "B3g", "allowed_in": "Raman", "gruneisen_parameter": 1.41, "slope_cm-1_per_GPa": 3.1, "kinetic_energy_and_motion": "Si 100%; stretches Rh–Si"}, {"frequency_cm-1": 409, "symmetry": "B1g", "allowed_in": "Raman", "gruneisen_parameter": 1.73, "slope_cm-1_per_GPa": 3.8, "kinetic_energy_and_motion": "Si 100%; stretches Rh–Si"}, {"frequency_cm-1": 428, "symmetry": "B2g", "allowed_in": "Raman", "gruneisen_parameter": 1.84, "slope_cm-1_per_GPa": 4.2, "kinetic_energy_and_motion": "Si 87%; stretches Rh–Si"}, {"frequency_cm-1": 437, "symmetry": "Au", "allowed_in": "neither Raman nor infrared", "gruneisen_parameter": 1.69, "slope_cm-1_per_GPa": 4.0, "kinetic_energy_and_motion": "Si 96%; stretches Rh–Si"}], "bulk_modulus_GPa": 186, "percent_change_of_axes_for_1_percent_of_volume": {"a": 0.25, "b": 0.38, "c": 0.37}}, "structure": {"cell": {"a": 7.133, "b": 9.571, "c": 5.522}, "sites": [["Y", "4e", 0, 0.25, 0.7081], ["Rh", "4c", 0.25, 0.25, 0.25], ["Rh", "8f", 0.2848, 0, 0], ["Si", "8h", 0, 0.078, 0.1954]], "relaxed_in": "r²SCAN", "starting_structure": "a calculated one from the Materials Project"}, "ground_state": {"method": "r²SCAN", "program": "dft", "energy_above_hull_meV_per_atom": 0, "magnetic_order": "none"}, "notes_on_the_results": {"notes": ["If it's really a metal, free electrons largely hide the infrared lines.", "A separate calculation of its harmonic spectrum, by frozen waves, found no imaginary mode at its own wavevectors.", "The remaining notes are on the crystal's structure and ground state.", "Learned potentials relaxed some other structures of this formula and put them higher, and DFT didn't calculate them, so one may still be lower."]}, "run_times": {"this_property": ["r²SCAN relaxation in a fixed cell, 6 runs (12 atoms, 576 k-points): from 16 s (3 steps) to 25 s (4 steps) on 16 vCPUs (AMD EPYC), summing to 1.9 min.", "r²SCAN DFPT Γ-point phonons with their ground state, 3 runs (12 atoms, 576 k-points): 25 to 30 min each on 16 vCPUs (AMD EPYC), summing to 83 min.", "Together these used 23 vCPU-hours."]}}